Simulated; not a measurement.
{"formula": "RuPtAs6", "space_group": "C2/m", "property": "relaxed structure and formation energy", "method": {"name": "r²SCAN", "program": "dft", "known_error": "On compounds other than oxides and halides in our tests, it missed measured formation enthalpies by 0.06 eV per atom and volumes by 1.6% on average. Its competing phases and elements may have used any of our builds. Put on one zero, their energies agreed within 0.13 meV per atom in nine of ten, but about one magnetic run in fifty ended in another state."}, "notes": ["A learned potential took the relaxation's first steps, and DFT finished it. No distortion of lower symmetry was looked for, except any that an order of spins or orbitals brings, so the crystal may be unstable against one.", "The values with spin–orbit coupling rest on a further run, with no atom moved. All the others leave it out.", "The hull is built from a list of measured and predicted phases of these elements, in the same method. Most of those were relaxed by a learned potential and then loosely by DFT, which in a few left the potential's cell as it was.", "In our tests the cohesive energies of 22 transition metals missed by 0.4 eV per atom on average, and a compound carries its elements' errors in proportion.", "A label such as As1 counts that element's sites, in the structure's order.", "The formation energy is relative to hcp Ru, fcc Pt and black As (not its usual form).", "Our list of phases has no other structure of this formula, so none was compared."], "caution": "Some of these results are doubtful; see the notes after them.", "values": {"formation_energy_eV_per_atom": -0.413, "energy_above_hull_meV_per_atom": 0, "cohesive_energy_eV_per_atom": 4.06, "band_gap_eV": 0.0, "states_at_fermi_level_per_eV_per_atom": 0.005, "unenhanced_sommerfeld_coefficient_mJ_per_K2_per_mol_of_atoms": 0.011, "density_g_per_cm3": 7.94, "volume_Å3_per_atom": 19.51, "magnetic_order": "none", "formation_energy_with_spin_orbit_eV_per_atom": -0.41, "band_gap_with_spin_orbit_eV": 0.0, "states_at_fermi_level_with_spin_orbit_per_eV_per_atom": 0.005, "dimensions_of_bonding": 3, "is_polar": false, "nearest_neighbours_Å": {"Ru–As": 2.43, "As–As": 2.48, "Pt–As": 2.49}, "neighbours": {"Ru": "6 As (4 at 2.43 and 2 at 2.44 Å) [RuAs₆ octahedron, angles 84 to 96°]", "Pt": "6 As (2 at 2.49 and 4 at 2.50 Å) [PtAs₆ octahedron, angles 83 to 97°]", "As1": "2 As at 2.48 and 2.60 Å and 2 Pt at 2.49 Å", "As2": "2 Ru at 2.44 Å and 2 As at 2.48 and 2.60 Å", "As3": "1 Ru at 2.43 Å, 2 As at 2.48 and 2.58 Å and 1 Pt at 2.50 Å", "As4": "1 Ru at 2.43 Å, 2 As at 2.48 and 2.59 Å and 1 Pt at 2.50 Å"}, "lowest_mixture_of_other_formulas": [{"formula": "PtAs2", "space_group": "Pa-3", "share_of_atoms": 0.375, "formation_energy_eV_per_atom": -0.592, "structure_is_from": "the Materials Project"}, {"formula": "RuAs2", "space_group": "Pnnm", "share_of_atoms": 0.375, "formation_energy_eV_per_atom": -0.451, "structure_is_from": "the Materials Project"}, {"formula": "As", "share_of_atoms": 0.25}], "energy_above_that_mixture_meV_per_atom": -22}, "structure": {"cell": {"a": 12.077, "b": 8.547, "c": 8.543, "beta": 134.94}, "sites": [["Ru", "4e", 0.25, 0.25, 0], ["Pt", "4f", 0.25, 0.25, 0.5], ["As", "4i", 0.1454, 0, 0.5023], ["As", "4i", 0.1584, 0, 0.8053], ["As", "8j", 0.0051, 0.3549, 0.6562], ["As", "8j", 0.1449, 0.1513, 0.1401]], "relaxed_in": "r²SCAN", "before_relaxation": {"source": "a guess, made by putting other elements into another crystal's structure, and relaxing or resizing it with learned potentials", "space_group": "C2/m", "cell": {"a": 12.083, "b": 8.556, "c": 8.556, "beta": 134.88}, "sites": [["Ru", "4e", 0.25, 0.25, 0], ["Pt", "4f", 0.25, 0.25, 0.5], ["As", "4i", 0.1458, 0, 0.5028], ["As", "4i", 0.1599, 0, 0.8065], ["As", "8j", 0.0064, 0.3549, 0.6582], ["As", "8j", 0.1448, 0.1519, 0.1388]]}}, "notes_on_the_results": {"notes": ["The states at the Fermi level are averaged over about 0.1 eV. The mesh of k-points doesn't resolve so few, so they and the Sommerfeld coefficient are only rough.", "Through its 6 As, Ru shares corners with 2 Ru (Ru–As–Ru 122°) and 4 Pt. Through its 6 As, Pt shares corners with 4 Ru and 2 Pt (Pt–As–Pt 118°).", "The relaxed crystal is itself among the listed phases, one built by analogy with a form of RuPtSb₆.", "No moments survive from a start with parallel spins.", "Any gap is under 0.05 eV, as the valence and conduction bands touch or nearly do.", "With spin–orbit coupling it has no gap, as the valence and conduction bands touch. Without it there is none, as they touch.", "Its bands, in r²SCAN, touch or overlap only slightly, and that functional can close a real gap."]}, "run_times": {"relaxation_and_ground_state": ["The learned potential PET-MAD, first guess at the structure, which DFT may not use (16 atoms): 12 s on 4 vCPUs (AMD EPYC).", "r²SCAN single point, 2 runs (16 atoms): 21 s (3×3×3 k-mesh, spin-polarised) and 24 s (105 k-points, light settings) on 4 vCPUs (Intel Xeon).", "r²SCAN single point, 2 runs (16 atoms): 10 s (105 k-points, spin-polarised, light settings) and 16 s (256 k-points) on 16 vCPUs (AMD EPYC).", "r²SCAN relaxation (16 atoms, 108 k-points, 6 steps): 20 s on 16 vCPUs (AMD EPYC).", "r²SCAN single point with band energies, 3 runs (16 atoms, 180 k-points): from 14 s (bands at 21 k-points) to 27 s (bands at 250 k-points) on 16 vCPUs (AMD EPYC), summing to 61 s.", "r²SCAN single point with density of states (16 atoms, 4×4×4 k-mesh, 8×8×8 k-mesh for the density of states): 19 s on 16 vCPUs (AMD EPYC).", "r²SCAN+SOC single point with density of states (16 atoms, 4×4×4 k-mesh, 8×8×8 k-mesh for the density of states): 8.0 min on 16 vCPUs (AMD EPYC).", "r²SCAN+SOC single point with band energies (16 atoms, 4×4×4 k-mesh, bands at 14 k-points): 34 s on 16 vCPUs (AMD EPYC).", "Together these used 2.9 vCPU-hours."]}}